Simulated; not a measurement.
{"formula": "Lu2O3", "space_group": "R-3c", "property": "elastic stiffness", "method": {"name": "r²SCAN, from the stresses under strains of about 1% with the atoms relaxed, at 0 K", "program": "dft", "known_error": "In our tests of r²SCAN on semiconductors and insulators without moments, the bulk modulus was typically 6% from the measured one (167 crystals), and the shear modulus 4%, mostly too high (57)."}, "notes": ["The constants are the independent ones, in Voigt's notation, with x along a and y in the plane of a and b.", "The first three moduli are a polycrystal's, as Hill's means of Reuss's and Voigt's bounds, and they give the sound speeds and the Debye temperature. The hydrostatic bulk modulus is a single crystal's, in the limit of zero pressure. The minimum conductivity is Cahill's estimate of what vibrations alone would carry in the same solid fully disordered, at high temperature, and isn't the crystal's.", "An elastically stable crystal can still have unstable vibrations.", "The remaining notes are on the crystal's structure and ground state.", "The gap in r²SCAN is typically 20 to 30% too narrow, by our tests."], "caution": "The crystal's structure or ground state is in some doubt; see the notes after the results.", "structure": {"cell": {"a": 5.631, "c": 14.852}, "sites": [["Lu", "12c", 0, 0, 0.1426], ["O", "18e", 0.2946, 0, 0.25]], "relaxed_in": "r²SCAN", "starting_structure": "a calculated one from the Alexandria database"}, "values": {"bulk_modulus_GPa": 165, "shear_modulus_GPa": 76.0, "young_modulus_GPa": 198, "poisson_ratio": 0.3, "elastically_stable": true, "elastic_constants_GPa": {"C11": 296, "C12": 143, "C13": 107, "C33": 214, "C44": 79.0, "C14": 8.9}, "density_g_per_cm3": 9.72, "hydrostatic_bulk_modulus_GPa": 162, "bulk_modulus_bounds_GPa": [162, 169], "shear_modulus_bounds_GPa": [75.2, 76.8], "universal_anisotropy_index": 0.15, "bulk_over_shear_modulus": 2.17, "young_moduli_along_x_y_z_GPa": [207, 207, 162], "linear_compressibilities_along_x_y_z_per_TPa": [1.5, 1.5, 3.18], "longitudinal_sound_speed_km_per_s": 5.24, "transverse_sound_speed_km_per_s": 2.8, "mean_sound_speed_km_per_s": 3.12, "debye_temperature_K": 390, "minimum_lattice_thermal_conductivity_W_per_m_K": 1.1}, "measured": ["Measured on Lu2O3 (Mn2O3 type, Ia-3): Debye temperature 376.1 K (polycrystal, 293 K, from elastic constants, 96% dense).", "Measured on Lu2O3 (Ia-3): Poisson's ratio 0.3 (ceramic).", "Measured on Lu2O3 (Ia-3): Poisson's ratio 0.287 (293 K).", "Measured on Lu2O3 (Ia-3): Young's modulus 200 GPa (ceramic).", "Measured on Lu2O3 (Ia-3): Young's modulus 178 GPa (ceramic).", "Measured on Lu2O3 (Ia-3): bulk modulus 161 GPa (powder, sonic resonance).", "Measured on Lu2O3 (Mn2O3 type, Ia-3): bulk modulus 139.74 GPa (polycrystal, 293 K, adiabatic, 96% dense, resonance).", "Measured on Lu2O3 (bixbyite, Ia-3): density 9.426 g/cm³.", "Measured on Lu2O3 (bcc, Ia-3): density 9.42 g/cm³.", "Measured on Lu2O3 (Ia-3): density 9.42 g/cm³ (theoretical density).", "Measured on Lu2O3 (Mn2O3 type, Ia-3): longitudinal speed of sound 5.073 km/s (polycrystal, 293 K, 96% dense, resonance).", "Measured on Lu2O3 (Mn2O3 type, Ia-3): shear modulus 69.31 GPa (polycrystal, 293 K, 96% dense, resonance).", "Measured on Lu2O3 (Mn2O3 type, Ia-3): transverse speed of sound 2.772 km/s (polycrystal, 293 K, 96% dense, resonance)."], "ground_state": {"method": "r²SCAN", "program": "dft", "energy_above_hull_meV_per_atom": 44, "magnetic_order": "none"}, "notes_on_the_results": {"notes": ["The remaining notes are on the crystal's structure and ground state.", "The crystal lies 44 meV per atom above another structure of this formula, a measured one (COD 1537844) in space group Ia-3."]}, "run_times": {"this_property": ["r²SCAN relaxation in a fixed cell for the elastic constants, 4 runs (10 atoms, 5×5×5 k-mesh, 4 steps): 9 to 12 s each on 16 vCPUs (AMD EPYC), summing to 41 s."]}}